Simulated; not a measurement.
{"formula": "Ta2Au", "space_group": "P4_2/mnm", "property": "surface energy and work function", "of": {"face": "(0 0 1)", "terminations": ["4 Ta, with Ta6Au5 at 1.30 Å beneath it as cut", "Ta6Au5, with 4 Ta at 1.30 Å beneath it as cut"]}, "method": {"name": "r²SCAN on a slab", "program": "dft", "known_error": "In our r²SCAN tests, work functions were 0.2 eV too low on average and up to 0.7 (37 faces of 16 crystals), and five elements' mean surface energies within 21% of measurement; compounds' are untested."}, "notes": ["The surface stress is rough: in our test on one face of a metal, it went from 0.8 to 1.9 N/m with the mesh and the thickness.", "The cut breaks 29.7 Ta–Au (2.82 to 3.10 Å) and 25.7 Ta–Ta (2.60 to 3.29 Å) bonds per nm², for the two new faces together.", "The slab's two sides differ, so its energy and stress are their means, and any pair of numbers is in the order of the terminations.", "The slab is bare and stoichiometric. A learned potential (PET-OMat) chose its cut and starting positions, from which r²SCAN relaxed it, with its middle held. A reconstruction may have been missed, and no other thickness was tried.", "The values leave out spin–orbit coupling.", "The remaining notes are on the crystal's structure and ground state.", "A real form can lie above another if it is made at high pressure or temperature. DFT can also misrank two forms, as r²SCAN puts rutile above anatase, and hcp Co above bcc."], "structure": {"cell": {"a": 10.057, "c": 5.2}, "sites": [["Ta", "4f", 0.3957, 0.3957, 0], ["Ta", "8i", 0.1288, 0.4647, 0], ["Ta", "8j", 0.1828, 0.1828, 0.2499], ["Au", "2a", 0, 0, 0], ["Au", "8i", 0.0639, 0.7326, 0]], "relaxed_in": "r²SCAN", "starting_structure": "a calculated one from the Materials Project", "slab": {"atoms": 60, "thickness_A": 10.4, "surface_cell": {"a": 10.06, "b": 10.06, "gamma": 90.0}}}, "values": {"mean_surface_energy_J_per_m2": 2.49, "work_function_eV": [3.95, 4.63], "mean_tensile_surface_stress_averaged_over_directions_N_per_m": 3.4, "outer_atoms_move_out_from_slab_middle_A": [{"Ta": -0.15}, {"Ta": {"least": -0.29, "greatest": -0.07}, "Au": -0.04}]}, "ground_state": {"method": "r²SCAN", "program": "dft", "energy_above_hull_meV_per_atom": 71, "magnetic_order": "none"}, "notes_on_the_results": {"notes": ["Another cut of this face gives 2.44 J/m².", "The remaining notes are on the crystal's structure and ground state.", "Another structure of this formula, one from OQMD in space group Fmmm, lies 38 meV per atom below the crystal."]}, "run_times": {"this_property": ["The learned potential PET-OMat, first guess at the structure, which DFT may not use (30 atoms): 12 s on 4 vCPUs (AMD EPYC).", "The learned potential PET-OMat, screening and relaxations of candidate slabs, 4 runs: from 38 s (at most 112 atoms, 1 face) to 2.6 min (at most 112 atoms, 8 faces) on 16 vCPUs, summing to 6.8 min.", "r²SCAN relaxation in a fixed cell (60 atoms, 21 k-points, cell with vacuum, 6 steps): 6 s on one H100 GPU.", "r²SCAN relaxation in a fixed cell, 2 runs (60 atoms, cell with vacuum): 92 s (16 k-points, 8 steps) and 3.1 min (21 k-points, 7 steps) on 16 vCPUs (AMD EPYC).", "r²SCAN single point, 5 runs: from 3.5 min (30 atoms, 468 k-points) to 4.6 min (30 atoms, 462 k-points) on 4 vCPUs, summing to 21 min.", "r²SCAN single point (60 atoms, 44 k-points, cell with vacuum): 7 s on one H100 GPU.", "r²SCAN relaxation in a fixed cell, 2 runs (60 atoms, cell with vacuum): 48 s (16 k-points, 6 steps) and 9.8 min (28 k-points, 8 steps) on 16 vCPUs.", "r²SCAN single point, 2 runs (60 atoms, cell with vacuum): 3.0 min (36 k-points) and 6.8 min (66 k-points) on 16 vCPUs (Intel Xeon).", "Together these used 9.9 vCPU-hours and 13 s of an H100.", "These runs were for 5 cuts of its faces together."]}}